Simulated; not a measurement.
{"formula": "Zr5CuIn4", "space_group": "P4/mmm", "property": "relaxed structure and formation energy", "method": {"name": "r²SCAN", "program": "dft", "known_error": "On alloys and other crystals with few anions or none in our tests, it missed measured formation enthalpies by 0.05 eV per atom and volumes by 1.5% on average. Its competing phases and elements may have used any of our builds. Put on one zero, their energies agreed within 0.13 meV per atom in nine of ten, but about one magnetic run in fifty ended in another state."}, "notes": ["A learned potential took the relaxation's first steps, and DFT finished it. No distortion of lower symmetry was looked for, except any that an order of spins or orbitals brings, so the crystal may be unstable against one.", "The hull is built from a list of measured and predicted phases of these elements, in the same method. Most of those were relaxed by a learned potential and then loosely by DFT, which in a few left the potential's cell as it was.", "In our tests the cohesive energies of 22 transition metals missed by 0.4 eV per atom on average, and a compound carries its elements' errors in proportion.", "The states at the Fermi level are averaged over about 0.1 eV.", "A label such as Zr1 counts that element's sites, in the structure's order.", "The formation energy is relative to ω-Zr (lower in r²SCAN than its usual form), fcc Cu and tetragonal In.", "Our list of phases has no other structure of this formula, so none was compared."], "values": {"formation_energy_eV_per_atom": -0.366, "energy_above_hull_meV_per_atom": 34, "cohesive_energy_eV_per_atom": 4.56, "band_gap_eV": 0.0, "states_at_fermi_level_per_eV_per_atom": 0.57, "unenhanced_sommerfeld_coefficient_mJ_per_K2_per_mol_of_atoms": 1.34, "density_g_per_cm3": 7.76, "volume_Å3_per_atom": 20.95, "magnetic_order": "none", "dimensions_of_bonding": 3, "is_polar": false, "nearest_neighbours_Å": {"Zr–Cu": 2.84, "In–In": 3.13, "Zr–In": 3.13, "Zr–Zr": 3.13}, "neighbours": {"Zr1": "4 Zr at 3.13 Å and 8 In at 3.15 Å [cuboctahedron]", "Zr2": "8 In (4 at 3.13 and 4 at 3.15 Å) and 4 Zr at 3.13 Å [cuboctahedron]", "Zr3": "4 Cu at 2.84 Å, 5 Zr (4 at 3.13 and 1 at 3.55 Å) and 4 In at 3.14 Å", "Cu": "8 Zr at 2.84 Å and 4 Cu at 3.13 Å [cuboctahedron]", "In1": "4 In at 3.13 Å and 8 Zr at 3.15 Å [cuboctahedron]", "In2": "8 Zr (4 at 3.13 and 4 at 3.14 Å) and 4 In at 3.13 Å [cuboctahedron]"}, "lowest_mixture_of_other_formulas": [{"formula": "ZrIn", "space_group": "P4/mmm", "share_of_atoms": 0.55, "formation_energy_eV_per_atom": -0.434, "structure_is_from": "the Materials Project"}, {"formula": "Zr2Cu2In", "space_group": "P4_2/mnm", "share_of_atoms": 0.25, "formation_energy_eV_per_atom": -0.344, "structure_is_from": "OQMD"}, {"formula": "Zr5In3", "space_group": "I4/mcm", "share_of_atoms": 0.2, "formation_energy_eV_per_atom": -0.375, "structure_is_by_analogy": true}], "energy_above_that_mixture_meV_per_atom": 34}, "structure": {"cell": {"a": 3.13, "c": 21.383}, "sites": [["Zr", "1a", 0, 0, 0], ["Zr", "2g", 0, 0, 0.2096], ["Zr", "2g", 0, 0, 0.417], ["Cu", "1d", 0.5, 0.5, 0.5], ["In", "2h", 0.5, 0.5, 0.1046], ["In", "2h", 0.5, 0.5, 0.3128]], "relaxed_in": "r²SCAN", "before_relaxation": {"source": "a calculated one from the Alexandria database", "space_group": "P4/mmm", "cell": {"a": 3.147, "c": 21.501}, "sites": [["Zr", "1a", 0, 0, 0], ["Zr", "2g", 0, 0, 0.2092], ["Zr", "2g", 0, 0, 0.4166], ["Cu", "1d", 0.5, 0.5, 0.5], ["In", "2h", 0.5, 0.5, 0.1045], ["In", "2h", 0.5, 0.5, 0.3125]]}}, "notes_on_the_results": {"notes": ["The relaxed crystal is itself among the listed phases, one from Alexandria.", "No lower state came from starting with parallel or opposed spins. The first, coarse run had moments, which died in the relaxation."]}, "run_times": {"relaxation_and_ground_state": ["The learned potential PET-MAD, first guess at the structure, which DFT may not use (10 atoms): 12 s on 4 vCPUs (AMD EPYC).", "r²SCAN single point, 10 runs: from 9 s (10 atoms, 144 k-points, light settings) to 42 s (10 atoms, 144 k-points, spin-polarised, light settings) on 4 vCPUs (AMD EPYC), summing to 3.4 min.", "r²SCAN single point, 3 runs (20 atoms, spin-polarised, light settings): from 9 s (81 k-points) to 70 s (72 k-points) on 16 vCPUs (AMD EPYC), summing to 1.8 min.", "r²SCAN relaxation, 2 runs (10 atoms, 196 k-points, spin-polarised, 6 steps): 24 to 26 s each on 16 vCPUs (AMD EPYC).", "r²SCAN single point with band energies (10 atoms, 242 k-points, bands at 126 k-points): 13 s on 16 vCPUs (AMD EPYC).", "Together these used 61 vCPU-minutes."]}}